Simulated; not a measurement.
{"material": "amorphous Si₆₉Mg₃₁ oxide", "family": "silicate glasses and oxynitrides", "design": {"base": "Si", "second": "Mg", "second_percent": 31, "third": null, "third_percent": 0, "fourth": null, "fourth_percent": 0, "nitrogen": 0}, "nominal_atomic_percent": {"Mg": 11.52, "O": 62.83, "Si": 25.65}, "method": "The learned potential PET-MAD-S 1.6 cooled 6 melts of about 101 atoms (starting temperature 3600 to 4200 K) at 79 to 93 K/ps, with its pressure corrected to DFT's, to 45% of their starting temperature, and then to 300 K in a few ps. r²SCAN+rVV10 then relaxed each glass's atoms and volume at 0 K. Springs kept the hot anions from pairing. So fast a quench leaves more disorder than a real glass has, and the composition may really crystallise or unmix. VASP then calculated the cells in r²SCAN+rVV10 at one k-point, without spin. A cell counts as relaxed if no force is over 0.15 eV/Å. A learned potential proposes how the ions follow a strain or a field, and directions in which it slides are pinned. That can leave one cell's modulus a fifth too high. The moduli are Voigt's averages, an upper bound. Neighbours are counted within 1.32 times the cation's usual distance to its three nearest anions, and their means are over the cations. The mean bond length averages each kind of bond's median. The formation energy is from the elements' crystals and molecules, whose runs had their own cutoff and k-meshes, with no correction. The electrons' responses are plain r²SCAN's. The spectrum is of independent electrons on a finer mesh, with the empty bands raised by HSE06's shift. Tauc's line is fitted where α is 30,000 to 200,000 per cm, and no gap is given where it ends well below the cells' lowest transitions. The index is at 633 nm, from ε∞ in a finite field, with that spectrum's dispersion.", "check_against_measurements": {"summary": "Against measurements on dense films and bulk glasses of oxides and oxynitrides, this method's mean error, and its root-mean-square error in a change, were: density 1% low and 5% (45 cases); Young's modulus 18% low and 21% (29 cases); index 1% high and 3% (34 cases); dielectric constant κ 3% low and 37% (76 cases); Tauc gap 13% low and 23% (31 cases, and 1 with no value). Over amorphous materials of all sorts, they were 1% high and 2% for 50 bond lengths, and 1% high and 13% for 53 coordination numbers. No formation energy or thermal conductivity was compared.", "properties": {"density": {"bar": "met", "least_change_taken_as_resolved": "12%"}, "Young's modulus": {"bar": "missed, with an error in a change of 21% (23% among films), against a bar of 11% and 64% for predicting no change", "least_change_taken_as_resolved": "26%"}, "refractive index": {"bar": "missed, with an error in a change of 4.1% among films, against a bar of 3.5% and 19% for predicting no change", "least_change_taken_as_resolved": "7%"}, "dielectric constant κ": {"bar": "missed, with an error in a change of 37% (45% among films), against a bar of 15% and 90% for predicting no change", "least_change_taken_as_resolved": "57%"}, "Tauc gap": {"bar": "missed, with an error in a change of 23%, against a bar of 9% and 39% for predicting no change", "least_change_taken_as_resolved": "26%"}, "mean bond length": {"bar": "missed, with an error in a change of 2.7% among films, against a bar of 2% and 22% for predicting no change", "least_change_taken_as_resolved": "4%"}, "mean coordination number": {"bar": "missed, with an error in a change of 13% (15% among films), against a bar of 10% and 69% for predicting no change", "least_change_taken_as_resolved": "17%"}}}, "density_g_per_cm3": {"mean": 2.525, "standard_error": 0.065, "cells": 6}, "youngs_modulus_gpa": {"mean": 78.806, "standard_error": 5.957, "cells": 6}, "refractive_index": {"mean": 1.53, "standard_error": 0.014, "cells": 4}, "static_dielectric_constant": {"mean": 5.502, "standard_error": 0.225, "cells": 4}, "tauc_gap_ev": {"mean": 6.113, "standard_error": 0.058, "cells": 4}, "mean_coordination": {"mean": 4.195, "standard_error": 0.037, "cells": 6}, "mean_bond_length_angstrom": {"mean": 1.76, "standard_error": 0.005, "cells": 6}, "formation_energy_ev_per_atom": {"mean": -2.956, "standard_error": 0.007, "cells": 6}, "reuss_lower_bound_on_youngs_modulus_gpa": 62.522, "neighbours": {"Mg": {"O": {"number": 4.586, "median_distance_angstrom": 2.024}}, "O": {"Mg": {"number": 0.84, "median_distance_angstrom": 2.024}, "Si": {"number": 1.641, "median_distance_angstrom": 1.624}}, "Si": {"O": {"number": 4.019, "median_distance_angstrom": 1.624}}}, "spectrum": {"note": "Near and below the gap it includes the defect states that so fast a quench leaves.", "photon_energy_ev": [5.1, 5.6, 6.1, 6.6, 7.1, 7.6, 8.1, 8.6, 9.1], "epsilon_2": [0.0, 0.003, 0.016, 0.056, 0.128, 0.219, 0.378, 0.532, 0.692]}, "notes_on_the_results": {"remarks": ["HSE06's highest filled and lowest empty levels at Γ, which may be a defect's, lie 5.62, 5.81, 5.62, 4.98 eV apart in the cells. It puts the six levels on each side of the gap 1.12 eV further apart, on average, than r²SCAN does.", "Tauc's line is fitted to the cells' mean r²SCAN spectrum of independent electrons, raised by that much, where α is 30,000 to 200,000 cm⁻¹. α first reaches 10,000 cm⁻¹ at 6.60 eV and 100,000 cm⁻¹ at 8.30 eV.", "The cells' own indices are 1.517, 1.566, 1.531, 1.503, and those cells' mean density is 2.487 g/cm³."]}, "run_times": ["melt and quench on the learned potential PET-MAD-S 1.6 (with VASP's single points, to correct its pressure), 4 runs (100 to 102 atoms): 2,684 to 3,212 s each on 4 vCPUs (Intel Xeon).", "r²SCAN+rVV10 relaxation in VASP, 6 runs (100 to 102 atoms): 186 to 410 s each on 16 vCPUs (AMD EPYC, Intel Xeon).", "r²SCAN response to a field in VASP, 4 runs (100 to 102 atoms): 688 to 1,560 s each on 16 vCPUs (AMD EPYC, Intel Xeon).", "r²SCAN response to a field in VASP (again, by damped steps, as the Born charges had missed their sum rule), 2 runs (102 atoms): 2,142 to 2,446 s each on 16 vCPUs (AMD EPYC).", "r²SCAN+rVV10 force constants in VASP, 4 runs (100 to 102 atoms): 384 to 696 s each on 16 vCPUs (AMD EPYC, Intel Xeon).", "r²SCAN+rVV10 elastic constants in VASP, 6 runs (100 to 102 atoms): 637 to 1,221 s each on 16 vCPUs (AMD EPYC).", "HSE06 levels in VASP, 4 runs (100 to 102 atoms): 139 to 198 s each on 16 vCPUs (AMD EPYC, Intel Xeon).", "r²SCAN optical spectrum in VASP, 4 runs (100 to 102 atoms): 333 to 566 s each on 16 vCPUs (AMD EPYC, Intel Xeon).", "melt and quench on the learned potential PET-MAD-S 1.6, 2 runs (102 atoms): 3,602 to 6,885 s each on 4 vCPUs (AMD EPYC, Intel Xeon)."]}